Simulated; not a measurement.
{"formula": "Rb4Fe2S5", "space_group": "P-1", "property": "refractive index and optical absorption", "method": {"name": "r²SCAN+rVV10 by independent particles, moved to HSE06's gap, without excitons, local fields, phonons or spin–orbit coupling", "program": "dft", "known_error": "We have no test on magnets, and in our tests on 54 other crystals with direct gaps over 1.2 eV, it missed the refractive index measured below the gap by 3% on average."}, "notes": ["In a magnet one shift for all transitions is crude, and those within an ion's own shell, which colour many such crystals, are missing.", "HSE06 can open a false gap in a magnetic chalcogenide, pnictide or intermetallic compound of V, Cr, Fe, Co or Ni that is really a metal, or make a real gap far too wide: in one of our tests three times the measured one.", "The onsets share the error of HSE06's gap. In our tests on 44 magnetic insulators of 3d metals, HSE06 missed the measured gap, mostly an edge of absorption, by 0.7 eV on average, and was usually too wide.", "Coordinates of k are in the reciprocal axes of the conventional cell.", "The remaining notes are on the crystal's structure and ground state.", "Without a U, the gap in r²SCAN+rVV10 of a compound with moments on an open d shell can be several times too narrow.", "r²SCAN+rVV10 can choose the wrong magnetic order, or give one to a crystal that really has none."], "structure": {"cell": {"a": 7.27, "b": 8.558, "c": 10.34, "alpha": 77.73, "beta": 85.51, "gamma": 81}, "sites": [["Rb", "2i", 0.0492, 0.1101, 0.2538], ["Rb", "2i", 0.2188, 0.575, 0.3713], ["Rb", "2i", 0.4033, 0.7902, 0.9898], ["Rb", "2i", 0.4161, 0.8342, 0.5838], ["Fe", "2i", 0.0915, 0.4188, 0.9043], ["Fe", "2i", 0.2689, 0.2341, 0.7174], ["S", "2i", 0.0861, 0.1614, 0.9025], ["S", "2i", 0.1476, 0.1975, 0.5368], ["S", "2i", 0.2034, 0.4485, 0.0932], ["S", "2i", 0.2694, 0.5023, 0.7226], ["S", "2i", 0.4491, 0.909, 0.259]], "relaxed_in": "r²SCAN+rVV10", "starting_structure": "a calculated one from the Materials Project"}, "values": {"refractive_index_at_long_wavelengths": 2.07, "electronic_permittivity": 4.29, "refractive_index_at_589_nm": 2.24, "refractive_index_at_589_nm_by_polarisation": {"at 41° from b": 2.13, "at 32° from a": 2.18, "at 40° from c": 2.39}, "birefringence_at_long_wavelengths": 0.192, "birefringence_at_589_nm": 0.26, "abbe_number": null, "onset_of_direct_absorption_at_1_per_μm_eV": 2.6, "onset_above_band_gap_eV": 0.08, "onset_of_direct_absorption_at_10_per_μm_eV": 3.03, "direct_absorption_at_589_nm_per_μm": 0, "efficiency_of_an_ideal_solar_cell_0.5_μm_thick_by_direct_absorption_percent": 10.5}, "ground_state": {"method": "r²SCAN+rVV10", "program": "dft", "energy_above_hull_meV_per_atom": 0, "magnetic_order": "antiferromagnetic"}, "notes_on_the_results": {"notes": ["Every transition is moved up by 1.25 eV, which makes the least direct gap 2.56 eV, as in HSE06. The band gap in HSE06 is 2.53 eV, and without phonons nothing is absorbed between the two.", "The transition across r²SCAN+rVV10's least direct gap, at the zone-boundary point k = (0, 0, 0.5), is forbidden or nearly so: its Kane energy 2|p|²/m is under 0.01 eV. The first transition at that point whose mean Kane energy is 1 eV or more lies 3.05 eV higher.", "Some polarisation reaches 1 per μm at 2.56 eV, and at 2.77 eV all of them do, a spread of 0.21 eV. The first polarisation lies at 48° from a and the last at 49° from c, 63° apart.", "Up to 10 eV, the mean ε₂, smoothed, has peaks of 4.6 at 3.7 eV, 2.6 at 4.5 eV, 3.3 at 5.9 eV and 3.9 at 8.1 eV.", "The mean index rises by 0.2397 from 656 to 486 nm, for an Abbe number of 5.2, which doesn't count, since the crystal absorbs at or near those wavelengths.", "Sunlight (AM1.5G) offers 5.9 mA/cm² above the band gap of 2.53 eV, of which a film 500 nm thick on a mirror, with no reflection at its front, absorbs 5.1. With only the radiative loss of a perfect absorber with that gap, a film's efficiency would be 10.5%."]}, "run_times": {"this_property": ["HSE06 single point with band energies (22 atoms, 12 k-points, bands at 6 k-points, spin-polarised): 93 s on 32 vCPUs (AMD EPYC).", "r²SCAN+rVV10 single point with independent-particle optics, 2 runs (22 atoms, 72 k-points, spin-polarised): 2.0 min (1 k-point for the optics, 54 empty bands) and 53 min (130 empty bands) on 16 vCPUs (AMD EPYC).", "Together these used 16 vCPU-hours."]}}